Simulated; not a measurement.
{"formula": "IrIn2", "space_group": "Fddd", "property": "phonon spectrum", "method": {"name": "harmonic phonons by finite displacements in r²SCAN", "program": "Our DFT code for the forces and phonopy 4.13 for the interpolation, with our own scripts for the force constants and sums", "known_error": "In our tests of r²SCAN, 11 of 136 crystals with a measured structure had an imaginary mode, and in 7 crystals whose lowest mode was at 20i to 73i cm⁻¹, VASP's lay within 9 cm⁻¹ of it."}, "notes": ["The force constants are from frozen waves at 5 distinct wavevectors, on a superlattice that is at least 10 Å across. The softest waves were calculated again with more k-points.", "The electrons are smeared by 0.15 eV, which weakens any anomaly that comes from the Fermi surface.", "The zone's boundary is listed only where a wave doubles the cell.", "In a metal an imaginary mode can depend on the functional: in our test on a compound without moments, one of about 70i cm⁻¹ in r²SCAN was a real 75 in PBEsol.", "The k-points can move a metal's low modes far: in our tests a denser mesh raised one by half in one metal, and made a large imaginary one real in another.", "The dispersion's lines are in the reciprocal axes of the conventional cell, and run from Γ up to the wave that doubles the primitive cell. A point with * is interpolated, which is least sure for the lowest branches, and can make a real mode imaginary.", "A negative frequency is an imaginary one.", "Wavevectors q are in the reciprocal axes of the conventional cell. After ≡ comes the shortest equivalent one.", "The values leave out spin–orbit coupling.", "The remaining notes are on the crystal's structure and ground state.", "A real form can lie above another if it is made at high pressure or temperature. DFT can also misrank two forms, as r²SCAN puts rutile above anatase, and hcp Co above bcc."], "caution": "Some of these results are doubtful; see the notes after them.", "structure": {"origin_choice": 2, "cell": {"a": 5.361, "b": 9.902, "c": 18.062}, "sites": [["Ir", "16g", 0.125, 0.125, 0.2563], ["In", "16f", 0.125, 0.2793, 0.125], ["In", "16g", 0.125, 0.125, 0.5389]], "relaxed_in": "r²SCAN", "starting_structure": "a calculated one from the Materials Project"}, "values": {"has_imaginary_modes": true, "most_imaginary_frequency_cm-1": -28, "most_imaginary_at": "Γ", "highest_frequency_cm-1": 213, "optical_frequencies_at_gamma_cm-1": [-28, 48, 59, 61, 63, 70, 72, 77, 78, 80, 83, 83, 84, 85, 89, 98, 99, 101, 108, 110, 121, 127, 137, 145, 148, 152, 161, 163, 178, 183, 189, 204, 213], "frequencies_at_zone_boundary_cm-1": {"q = (0, 0, 1)": [21, 21, 34, 34, 57, 57, 65, 65, 67, 67, 78, 78, 80, 80, 84, 84, 86, 86, 98, 98, 105, 105, 106, 106, 139, 139, 147, 147, 148, 148, 166, 166, 198, 198, 204, 204], "q = (0, 1, 0)": [34, 34, 53, 53, 63, 63, 69, 69, 71, 71, 78, 78, 86, 86, 87, 87, 101, 101, 103, 103, 117, 117, 122, 122, 125, 125, 139, 139, 150, 150, 165, 165, 195, 195, 200, 200], "q = (1/2, 1/2, 1/2)": [39, 49, 53, 57, 62, 65, 66, 68, 71, 75, 75, 79, 84, 84, 89, 89, 91, 97, 106, 109, 112, 118, 125, 127, 132, 137, 138, 140, 146, 147, 157, 158, 189, 196, 201, 203], "q = (1, 0, 0) ≡ (0, 1, 1)": [44, 44, 45, 45, 61, 61, 67, 67, 72, 72, 73, 73, 83, 83, 91, 91, 107, 107, 109, 109, 115, 115, 123, 123, 125, 125, 133, 133, 146, 146, 164, 164, 197, 197, 198, 198]}, "dispersion_cm-1": {"(ζ, 0, 0)": {"ζ = 0": [-28, 0, 0, 0, 48, 59, 61, 63, 70, 72, 77, 78, 81, 83, 83, 84, 85, 89, 98, 99, 101, 108, 110, 121, 127, 137, 145, 148, 152, 161, 163, 178, 183, 189, 204, 213], "ζ = 1/2*": [44, 48, 52, 55, 58, 63, 65, 71, 71, 72, 77, 77, 79, 87, 91, 93, 93, 98, 99, 110, 111, 115, 128, 128, 133, 135, 140, 141, 143, 151, 157, 157, 189, 192, 204, 204], "ζ = 1": [44, 44, 45, 45, 61, 61, 67, 67, 72, 72, 73, 73, 83, 83, 91, 91, 107, 107, 109, 109, 115, 115, 123, 123, 125, 125, 133, 133, 146, 146, 164, 164, 197, 197, 198, 198]}, "(0, ζ, 0)": {"ζ = 0": [-28, 0, 0, 0, 48, 59, 61, 63, 70, 72, 77, 78, 81, 83, 83, 84, 85, 89, 98, 99, 101, 108, 110, 121, 127, 137, 145, 148, 152, 161, 163, 178, 183, 189, 204, 213], "ζ = 1/2*": [23, 28, 31, 58, 61, 63, 64, 68, 69, 70, 72, 76, 81, 81, 84, 87, 92, 95, 99, 103, 107, 111, 118, 125, 125, 130, 142, 148, 148, 157, 161, 174, 187, 191, 201, 210], "ζ = 1": [34, 34, 53, 53, 63, 63, 69, 69, 71, 71, 78, 78, 86, 86, 87, 87, 101, 101, 103, 103, 117, 117, 122, 122, 125, 125, 139, 139, 150, 150, 165, 165, 195, 195, 200, 200]}, "(0, 0, ζ)": {"ζ = 0": [-28, 0, 0, 0, 48, 59, 61, 63, 70, 72, 77, 78, 81, 83, 83, 84, 85, 89, 98, 99, 101, 108, 110, 121, 127, 137, 145, 148, 152, 161, 163, 178, 183, 189, 204, 213], "ζ = 1/2*": [-13, 14, 19, 38, 43, 53, 63, 63, 72, 74, 75, 79, 79, 83, 83, 85, 85, 87, 95, 101, 103, 105, 107, 115, 130, 141, 145, 148, 151, 156, 164, 170, 192, 194, 202, 211], "ζ = 1": [21, 21, 34, 34, 57, 57, 65, 65, 67, 67, 78, 78, 80, 80, 84, 84, 86, 86, 98, 98, 105, 105, 106, 106, 139, 139, 147, 147, 148, 148, 166, 166, 198, 198, 204, 204]}}, "density_of_states": {"bin_width_cm-1": 20, "percent_of_modes": [0, 3, 9, 21, 18, 12, 11, 12, 3, 6, 5], "percent_imaginary": 0.1}, "mean_frequency_cm-1": null, "zero_point_energy_meV_per_atom": null, "vibrational_entropy_J_per_K_mol_atoms": null, "isochoric_heat_capacity_J_per_K_mol_atoms": null}, "ground_state": {"method": "r²SCAN", "program": "our DFT code", "energy_above_hull_meV_per_atom": 29, "magnetic_order": "none"}, "notes_on_the_results": {"notes": ["There are imaginary modes at 1 of the 5 wavevectors that were calculated. The lowest calculated mode is 28i cm⁻¹ at Γ. It has 54% of its kinetic energy on Ir and 46% on In. Ir moves furthest. So the crystal, as calculated, would distort at 0 K, unless zero-point motion prevents it. Heat can make such a structure stable, which harmonic phonons can't show.", "The sums over the modes don't count as values, since they need every mode to be real. With every imaginary mode taken as a real one of the same size, the sums over the zone give a mean frequency of 108 cm⁻¹, a zero-point energy of 20.1 meV per atom, and at 298 K an entropy of 44.0 and a heat capacity of 24.3 J/(K·mol of atoms).", "The remaining notes are on the crystal's structure and ground state.", "The crystal lies 29 meV per atom above another structure of this formula, one from Alexandria in space group Fm-3m."]}, "run_times": {"this_property": ["Our DFT code, r²SCAN single point, 67 runs: from 16 s (12 atoms, 648 k-points) to 2.4 min (24 atoms, 324 k-points) on 16 vCPUs (AMD EPYC), summing to 65 min.", "phonopy, phonon spectrum and thermal properties from given force constants (12 atoms): 3 s on 4 vCPUs (AMD EPYC).", "phonopy, phonon density of states from given force constants (12 atoms): 2 s on 4 vCPUs (AMD EPYC).", "phonopy, phonon dispersion from given force constants (12 atoms): 2 s on 4 vCPUs (AMD EPYC).", "Together these used 17 vCPU-hours."]}}